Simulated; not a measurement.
{"formula": "Ba6ZnIn2", "space_group": "P4_2/mnm", "property": "electric field gradients and quadrupole couplings", "method": {"name": "r²SCAN", "program": "dft", "known_error": "These runs use the DFT code's usual PAW data, as the ground state did."}, "notes": ["The gradients are for atoms at rest. Vzz is the tensor's principal value of largest size. A coupling is the size of eQVzz/h, for the isotope's tabulated quadrupole moment Q (Stone, IAEA, INDC(NDS)-0833, 2021). A site's number counts its element's sites in the structure's order.", "Spin–orbit coupling is left out, which can move the gradients at and beside In. In our tests it moved some heavy elements' by next to nothing, and Bi's in Bi₂Se₃ by over half.", "The gradients are those of the magnetic state, whose order, uneven filling of the orbitals or slight distortion can give a site a gradient or an asymmetry that the structure's symmetry forbids. Where it makes a site's atoms differ, the largest is given. An NQR line leaves out the hyperfine field of that order, which would split it.", "The remaining notes are on the crystal's structure and ground state.", "r²SCAN can give a metal moments that are too large, or that the real one lacks, and can choose the wrong order."], "caution": "Some of these results are doubtful; see the notes after them.", "values": {"sites": {"Ba1": {"Vzz_1e21_V_per_m2": 1.89, "asymmetry": 0.48, "isotope": "137Ba", "quadrupole_coupling_size_MHz": 10.8, "highest_NQR_line_MHz": 5.61}, "Ba2": {"Vzz_1e21_V_per_m2": -5.68, "asymmetry": 0.54, "isotope": "137Ba", "quadrupole_coupling_size_MHz": 32.4, "highest_NQR_line_MHz": 17.0}, "Zn": {"Vzz_1e21_V_per_m2": 2.94, "asymmetry": 0.88, "isotope": "67Zn", "quadrupole_coupling_size_MHz": 8.67, "highest_NQR_line_MHz": 2.34}, "In": {"Vzz_1e21_V_per_m2": -4.04, "asymmetry": 0.2, "Vzz_axis": "along c", "isotope": "115In", "quadrupole_coupling_size_MHz": 75.4, "highest_NQR_line_MHz": 12.5}}}, "structure": {"cell": {"a": 11.506, "c": 5.96}, "sites": [["Ba", "4f", 0.3859, 0.3859, 0], ["Ba", "8i", 0.0267, 0.2952, 0], ["Zn", "2a", 0, 0, 0], ["In", "4g", 0.299, 0.701, 0]], "relaxed_in": "r²SCAN", "starting_structure": "a calculated one from the Alexandria database"}, "ground_state": {"method": "r²SCAN", "program": "dft", "energy_above_hull_meV_per_atom": 24, "magnetic_order": "ferromagnetic", "kind_of_order_is_decided_in_this_method": false}, "notes_on_the_results": {"notes": ["At Ba1, Ba2 and Zn, a coarser mesh of k-points may change the gradient by up to a quarter, or by 0.04 × 10²¹ V/m² where it is small.", "Where the asymmetry is near 1, Vzz's sign and axis say little."]}, "run_times": {"this_property": ["r²SCAN single point with electric field gradients (18 atoms, 224 k-points, spin-polarised): 2.8 min on 16 vCPUs (Intel Xeon).", "r²SCAN single point with electric field gradients on a coarser k-mesh as a check (18 atoms, 108 k-points, spin-polarised): 2.8 min on 4 vCPUs (Intel Xeon).", "Together these used 56 vCPU-minutes."]}}